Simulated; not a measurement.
{"subject": "A step of wet etching: the Si–O bond of Si(OSiH₃)₃–OH, attacked in water by HF with HCl, with 3 further water molecules", "context": "The cluster is a free molecule that stands for one site of SiO₂, with no lattice to hold it. The etchant is met in HF–HCl cleans. Clusters and etchants are crossed systematically, so this needn't be a workable etch, and one step's rate isn't a film's etch rate.", "cluster_smiles": "[SiH3]O[Si:1](O[SiH3])(O[SiH3])[OH:2]", "etchant_smiles": "[FH:3].Cl", "numbered_atoms": "1 is the centre, 2 leaves it, and 3 or an atom like it attacks. Protons on N, O, S and halogens are free to move, so the names are of the starting forms.", "total_charge": 0, "method": {"search": "A learned potential (OrbMol-v2), with a correction for the solvent that we fitted to DFT, searched at random for the complexes, intermediates and saddles, with protons passing directly or by way of the other molecules. It kept only paths on which the named etchant breaks the named bond, though a water may bind the centre too, and which leave the cluster's other bonds whole. So an attack by another of the molecules, on another bond or on a capping group may be faster. Most of that search ran on a quicker network that we taught to copy the potential, which then refined the lowest. All structures are closed shells, so no path by way of radicals, or of the solid's own electrons and holes, was searched.", "structures_and_vibrations": "B3LYP-D4 in PySCF, in a C-PCM continuum of water with SMD's radii (but at least 2 Å for metals), then converged the lowest candidates, followed each saddle downhill to both its ends by relaxations in short steps, and gave the vibrations, by differences of its forces. Its basis is def2-SVP on H to F, and def2-TZVP on heavier atoms without the main groups' f functions, with diffuse functions on N, chalcogens and halogens. Every structure, vibration and energy here is from DFT or beyond. ", "energies": "Final energies are single points by PySCF, in the def2-TZVPD basis with density fitting, in SMD's continuum of water at 25 °C, with SMD18's radii for Br and I and at least 2 Å for each metal. Elements past Kr have def2's scalar-relativistic core potentials, and there is no other relativity, no spin–orbit coupling and no counterpoise correction. The second continuum is C-PCM, with 1.2 times the van der Waals radii (1.32 Å for H, and at least 2.4 Å for metals) and no surface tensions. The values in a vacuum are on the same structures. There most ions with two or more negative charges don't bind their last electrons, which only the basis holds in. CCSD(T) is a composite estimate of its basis limit in a vacuum, with ωB97M-V's solvation energy added: Hartree–Fock in quadruple zeta, MP2's correlation extrapolated from triple and quadruple zeta (both by PySCF), and Psi4's DLPNO-CCSD(T) less its local MP2 in triple zeta, with its normal cut-offs, but for a tight one on pairs and looser ones on triples. The bases are jun-cc-pV(n+d)Z for H, B to F and Al to Cl, cc-pwCVnZ for the d block, and aug-cc-pwCVnZ less its highest diffuse shell for the heavier p block, with core potentials from Cu on. The d block's outer cores and the heavier p block's d shells are correlated, and other cores are frozen. On 14 small reactions of ours, the local approximation was 0.014 eV (0.6% of their mean size) from canonical CCSD(T) on average, and at most 0.04 eV (3%), and bound every complex a little too weakly.", "charges_and_bond_orders": "Charges, Wiberg's bond orders (both in intrinsic atomic orbitals) and frontier levels are ωB97M-V's in SMD. Atoms are numbered by their lines in that point's own structure, and angles are in degrees.", "free_energies": "A free energy adds to each method's energy the zero-point and thermal terms of a rigid rotor and harmonic oscillator, with Grimme's free-rotor entropy for soft modes, at 1 mol/L. Each state is the lowest arrangement that was found for it, with no symmetry number or entropy of conformers, so values are for one bond. Changes of conformer and of hydrogen bonds, the moves of protons away from an intermediate's centre or within the reactants' and products' complexes, and a metal's uptake of water are all taken to be fast.", "barriers_and_rates": "The barrier is the largest rise in free energy along the path, from the separate reactants, their complex, or any intermediate that is reached before that rise's top. B3LYP-D4, with estimated thermal terms, judges which minima off the path are so reached. But where such a minimum seemed deep enough to raise the barrier, and its way in lay within about 30 kJ/mol of that top, ωB97M-V at 25 °C settles it for all methods. Every method's barrier is along the path that is lowest by ωB97M-V, which needn't be its own lowest. Rates are Eyring's, with no tunnelling or recrossing. The continuum is that of pure water at 25 °C at every temperature, which is a rough stand-in for a hot or concentrated bath, and its own entropy is counted in the energy. Bringing molecules together costs a gas's entropy here, so a barrier from the separate reactants probably grows too fast with temperature, by roughly 15 kJ/mol in 100 K, and these rates give no reliable activation energy."}, "known_errors": "These calculations missed their check against measurements, in every method. On 31 measured rates of molecules in water, ωB97M-V's barriers are 13 kJ/mol (17%) off on average, which is over a hundredfold in rate. It orders 49 of 53 clearly different pairs of molecules' rates rightly, but its differences are about as far off as the measured ones are large. Against 19 etch rates of Si, Ge and their compounds, each taken as one site's barrier, it's 27 kJ/mol (30%) off, and orders only 16 of 21 clear pairs rightly, so it doesn't predict selectivities. Its 22 activation energies are 30 kJ/mol (51%) too low on average. No molecule tested an oxidation, fluoride's attack on Si, or any bond of Si or Ge but Si–O, and nothing tested HfO₂, ZrO₂, a low-k film or any III–V compound but AlN. For Si–O bonds, ωB97M-V's barriers are 13 kJ/mol (19%) too high on average for four methylsiloxanes with H₃O⁺ and OH⁻, but 30 (30%) too low against six etch rates of silica. In our own tests, three new searches in place of the one, with an earlier and less thorough way of following them up, moved 102 barriers by 4 kJ/mol (6%) on average, 13 of them by over 10, and by at most 26. Converging and vibrating the structures again in a triple-zeta basis on every atom moved 21 smaller cases' barriers by 1.2 kJ/mol (1.4%) on average, and by at most 4. The forces leave out the grid's response. Adding it, on a finer grid, moved 34 structures' free energies by 0.3 kJ/mol on average (0.4% of a typical barrier), and by at most 3.", "separate_reactants": {"about": "The zero of every level is the cluster alone at 1 mol/L, and the etchant together with its waters at 1 mol/L, each in the continuum. That leaves out the coming together of Cl⁻, H₃O⁺ and HF from a dilute bath, whose free energy is +45 kJ/mol by ωB97M-V at 1 mol/L, from three waters round each.", "cluster": {"centre": "Si2", "centre's_charge": 1.96, "centre's_neighbours": [{"atoms": "Si2–O1", "group": "OH, which leaves", "length_ang": 1.63, "bond_order": 0.76, "charge": -0.91, "hydrogen_bonds_accepted": 0}, {"atoms": "Si2–O3", "group": "O(Si)", "length_ang": 1.622, "bond_order": 0.72, "charge": -1.02, "hydrogen_bonds_accepted": 0, "angle_from_the_leaving_atom": 111}, {"atoms": "Si2–O5", "group": "O(Si)", "length_ang": 1.616, "bond_order": 0.73, "charge": -1.02, "hydrogen_bonds_accepted": 0, "angle_from_the_leaving_atom": 106}, {"atoms": "Si2–O7", "group": "O(Si)", "length_ang": 1.622, "bond_order": 0.72, "charge": -1.02, "hydrogen_bonds_accepted": 0, "angle_from_the_leaving_atom": 111}], "highest_filled_eV": -11.045, "lowest_empty_eV": 0.694}, "etchant_with_its_waters": {"molecules": "Cl⁻ + HF + H₃O⁺ + 2 H₂O", "highest_filled_eV": -9.801, "imaginary_modes_counted_as_real_per_cm": ["38i"]}}, "mechanism": "associative: the centre takes a new group, and the bond breaks afterwards", "lowest_path_found": [{"point": "the reactants' complex", "molecules": "Si₄H₁₀O₄ + HF + Cl⁻ + H₃O⁺ + 2 H₂O", "free_energy_at_25_C_kJ_per_mol": {"ωB97M-V": 23.4, "PBE0-D3(BJ)": 20.5, "r²SCAN-D4": 20.4, "LC-ωPBE-D3(BJ)": 25.5, "ωB97M-V in C-PCM": 24.8}, "energy_without_thermal_terms_by_ωB97M-V_kJ_per_mol": -48.2, "centre": "Si3", "centre's_charge": 1.95, "centre's_neighbours": [{"atoms": "Si3–O8", "group": "OH, which leaves", "length_ang": 1.635, "bond_order": 0.73, "charge": -0.87, "hydrogen_bonds_accepted": 1}, {"atoms": "Si3–O2", "group": "O(Si)", "length_ang": 1.637, "bond_order": 0.7, "charge": -1.01, "hydrogen_bonds_accepted": 1, "angle_from_the_leaving_atom": 109}, {"atoms": "Si3–O4", "group": "O(Si)", "length_ang": 1.611, "bond_order": 0.75, "charge": -1.01, "hydrogen_bonds_accepted": 0, "angle_from_the_leaving_atom": 107}, {"atoms": "Si3–O6", "group": "O(Si)", "length_ang": 1.612, "bond_order": 0.75, "charge": -1.01, "hydrogen_bonds_accepted": 0, "angle_from_the_leaving_atom": 111}]}, {"point": "saddle 1", "what": "Between the two ends of its descents, Si3–F9 forms and H24 moves from F9 to O11.", "unstable_mode_per_cm": "171i", "that_mode_mostly_changes": ["Si3–F9", "F9–H24"], "free_energy_at_25_C_kJ_per_mol": {"ωB97M-V": 63.4, "PBE0-D3(BJ)": 70.0, "r²SCAN-D4": 61.8, "LC-ωPBE-D3(BJ)": 69.2, "ωB97M-V in C-PCM": 71.2}, "energy_without_thermal_terms_by_ωB97M-V_kJ_per_mol": -20.4, "centre": "Si3", "centre's_charge": 1.9, "centre's_neighbours": [{"atoms": "Si3–O8", "group": "OH, which leaves", "length_ang": 1.671, "bond_order": 0.69, "charge": -0.85, "hydrogen_bonds_accepted": 1}, {"atoms": "Si3–O2", "group": "O(Si)", "length_ang": 1.698, "bond_order": 0.6, "charge": -1.01, "hydrogen_bonds_accepted": 1, "angle_from_the_leaving_atom": 95}, {"atoms": "Si3–O4", "group": "O(Si)", "length_ang": 1.633, "bond_order": 0.72, "charge": -1.0, "hydrogen_bonds_accepted": 0, "angle_from_the_leaving_atom": 119}, {"atoms": "Si3–O6", "group": "O(Si)", "length_ang": 1.633, "bond_order": 0.71, "charge": -1.01, "hydrogen_bonds_accepted": 0, "angle_from_the_leaving_atom": 117}, {"atoms": "Si3–F9", "group": "F", "length_ang": 2.087, "bond_order": 0.25, "charge": -0.59, "hydrogen_bonds_accepted": 1, "angle_from_the_leaving_atom": 81}], "other_changing_bonds": [{"atoms": "F9–H24", "length_ang": 1.292, "bond_order": 0.28}, {"atoms": "O11–H24", "length_ang": 1.093, "bond_order": 0.54}]}, {"point": "intermediate 1", "what": "an adduct", "molecules": "Si₄H₁₀O₄F⁻ + Cl⁻ + 2 H₃O⁺ + H₂O", "free_energy_at_25_C_kJ_per_mol": {"ωB97M-V": 45.5, "PBE0-D3(BJ)": 50.8, "r²SCAN-D4": 42.6, "LC-ωPBE-D3(BJ)": 48.5, "ωB97M-V in C-PCM": 51.0}, "energy_without_thermal_terms_by_ωB97M-V_kJ_per_mol": -31.4, "centre": "Si3", "centre's_charge": 1.91, "centre's_neighbours": [{"atoms": "Si3–O8", "group": "OH, which leaves", "length_ang": 1.706, "bond_order": 0.62, "charge": -0.81, "hydrogen_bonds_accepted": 1}, {"atoms": "Si3–O2", "group": "O(Si)", "length_ang": 1.657, "bond_order": 0.69, "charge": -1.02, "hydrogen_bonds_accepted": 0, "angle_from_the_leaving_atom": 119}, {"atoms": "Si3–O4", "group": "O(Si)", "length_ang": 1.765, "bond_order": 0.51, "charge": -0.98, "hydrogen_bonds_accepted": 1, "angle_from_the_leaving_atom": 88}, {"atoms": "Si3–O6", "group": "O(Si)", "length_ang": 1.661, "bond_order": 0.67, "charge": -1.01, "hydrogen_bonds_accepted": 0, "angle_from_the_leaving_atom": 121}, {"atoms": "Si3–F9", "group": "F", "length_ang": 1.737, "bond_order": 0.48, "charge": -0.63, "hydrogen_bonds_accepted": 0, "angle_from_the_leaving_atom": 88}]}, {"point": "saddle 2", "what": "Between the two ends of its descents, H31 moves from O13 to O4.", "unstable_mode_per_cm": "490i", "that_mode_mostly_changes": ["O4–H31", "O13–H31"], "free_energy_at_25_C_kJ_per_mol": {"ωB97M-V": 42.4, "PBE0-D3(BJ)": 48.1, "r²SCAN-D4": 40.1, "LC-ωPBE-D3(BJ)": 47.2, "ωB97M-V in C-PCM": 49.3}, "energy_without_thermal_terms_by_ωB97M-V_kJ_per_mol": -35.9, "note": "By ωB97M-V, with the thermal terms, it lies under a neighbouring minimum, and so is no barrier from that side.", "centre": "Si3", "centre's_charge": 1.91, "centre's_neighbours": [{"atoms": "Si3–O8", "group": "OH, which leaves", "length_ang": 1.69, "bond_order": 0.66, "charge": -0.84, "hydrogen_bonds_accepted": 1}, {"atoms": "Si3–O2", "group": "O(Si)", "length_ang": 1.653, "bond_order": 0.69, "charge": -1.02, "hydrogen_bonds_accepted": 0, "angle_from_the_leaving_atom": 119}, {"atoms": "Si3–O4", "group": "O(Si)", "length_ang": 1.814, "bond_order": 0.46, "charge": -0.91, "hydrogen_bonds_accepted": 1, "angle_from_the_leaving_atom": 89}, {"atoms": "Si3–O6", "group": "O(Si)", "length_ang": 1.657, "bond_order": 0.67, "charge": -1.01, "hydrogen_bonds_accepted": 0, "angle_from_the_leaving_atom": 120}, {"atoms": "Si3–F9", "group": "F", "length_ang": 1.724, "bond_order": 0.49, "charge": -0.63, "hydrogen_bonds_accepted": 0, "angle_from_the_leaving_atom": 90}], "other_changing_bonds": [{"atoms": "O4–H31", "length_ang": 1.221, "bond_order": 0.4}, {"atoms": "O13–H31", "length_ang": 1.197, "bond_order": 0.43}], "other_imaginary_modes_counted_as_real_per_cm": ["14i"]}, {"point": "intermediate 2", "what": "an adduct", "molecules": "Si₄H₁₁O₄F + Cl⁻ + H₃O⁺ + 2 H₂O", "free_energy_at_25_C_kJ_per_mol": {"ωB97M-V": 40.4, "PBE0-D3(BJ)": 50.0, "r²SCAN-D4": 43.6, "LC-ωPBE-D3(BJ)": 47.5, "ωB97M-V in C-PCM": 42.9}, "energy_without_thermal_terms_by_ωB97M-V_kJ_per_mol": -42.3, "centre": "Si3", "centre's_charge": 1.92, "centre's_neighbours": [{"atoms": "Si3–O8", "group": "OH, which leaves", "length_ang": 1.682, "bond_order": 0.67, "charge": -0.84, "hydrogen_bonds_accepted": 1}, {"atoms": "Si3–O2", "group": "O(Si)", "length_ang": 1.641, "bond_order": 0.71, "charge": -1.02, "hydrogen_bonds_accepted": 0, "angle_from_the_leaving_atom": 119}, {"atoms": "Si3–O4", "group": "OH(Si)", "length_ang": 1.879, "bond_order": 0.4, "charge": -0.85, "hydrogen_bonds_accepted": 0, "angle_from_the_leaving_atom": 87}, {"atoms": "Si3–O6", "group": "O(Si)", "length_ang": 1.65, "bond_order": 0.68, "charge": -1.01, "hydrogen_bonds_accepted": 0, "angle_from_the_leaving_atom": 119}, {"atoms": "Si3–F9", "group": "F", "length_ang": 1.702, "bond_order": 0.51, "charge": -0.62, "hydrogen_bonds_accepted": 0, "angle_from_the_leaving_atom": 92}]}, {"point": "saddle 3", "what": "Between the two ends of its descents, H28 moves from O12 to O8.", "unstable_mode_per_cm": "418i", "that_mode_mostly_changes": ["O12–H28", "O8–H28"], "free_energy_at_25_C_kJ_per_mol": {"ωB97M-V": 38.5, "PBE0-D3(BJ)": 44.3, "r²SCAN-D4": 37.5, "LC-ωPBE-D3(BJ)": 41.1, "ωB97M-V in C-PCM": 36.5}, "energy_without_thermal_terms_by_ωB97M-V_kJ_per_mol": -25.8, "note": "By ωB97M-V, with the thermal terms, it lies under a neighbouring minimum, and so is no barrier from that side.", "centre": "Si3", "centre's_charge": 1.93, "centre's_neighbours": [{"atoms": "Si3–O8", "group": "OH₂, which leaves", "length_ang": 1.691, "bond_order": 0.63, "charge": -0.77, "hydrogen_bonds_accepted": 0}, {"atoms": "Si3–O2", "group": "O(Si)", "length_ang": 1.641, "bond_order": 0.71, "charge": -1.01, "hydrogen_bonds_accepted": 0, "angle_from_the_leaving_atom": 118}, {"atoms": "Si3–O4", "group": "OH(Si)", "length_ang": 1.865, "bond_order": 0.41, "charge": -0.85, "hydrogen_bonds_accepted": 0, "angle_from_the_leaving_atom": 87}, {"atoms": "Si3–O6", "group": "O(Si)", "length_ang": 1.647, "bond_order": 0.69, "charge": -1.01, "hydrogen_bonds_accepted": 0, "angle_from_the_leaving_atom": 119}, {"atoms": "Si3–F9", "group": "F", "length_ang": 1.694, "bond_order": 0.52, "charge": -0.62, "hydrogen_bonds_accepted": 0, "angle_from_the_leaving_atom": 91}], "other_changing_bonds": [{"atoms": "O8–H28", "length_ang": 1.177, "bond_order": 0.43}, {"atoms": "O12–H28", "length_ang": 1.232, "bond_order": 0.39}]}, {"point": "intermediate 3", "what": "an adduct", "molecules": "Si₄H₁₂O₄F⁺ + Cl⁻ + 3 H₂O", "free_energy_at_25_C_kJ_per_mol": {"ωB97M-V": 40.3, "PBE0-D3(BJ)": 46.9, "r²SCAN-D4": 40.7, "LC-ωPBE-D3(BJ)": 43.5, "ωB97M-V in C-PCM": 36.9}, "energy_without_thermal_terms_by_ωB97M-V_kJ_per_mol": -26.8, "centre": "Si3", "centre's_charge": 1.94, "centre's_neighbours": [{"atoms": "Si3–O8", "group": "OH₂, which leaves", "length_ang": 1.707, "bond_order": 0.59, "charge": -0.73, "hydrogen_bonds_accepted": 0}, {"atoms": "Si3–O2", "group": "O(Si)", "length_ang": 1.644, "bond_order": 0.69, "charge": -1.01, "hydrogen_bonds_accepted": 0, "angle_from_the_leaving_atom": 119}, {"atoms": "Si3–O4", "group": "OH(Si)", "length_ang": 1.85, "bond_order": 0.42, "charge": -0.85, "hydrogen_bonds_accepted": 0, "angle_from_the_leaving_atom": 87}, {"atoms": "Si3–O6", "group": "O(Si)", "length_ang": 1.639, "bond_order": 0.72, "charge": -1.01, "hydrogen_bonds_accepted": 0, "angle_from_the_leaving_atom": 118}, {"atoms": "Si3–F9", "group": "F", "length_ang": 1.69, "bond_order": 0.52, "charge": -0.61, "hydrogen_bonds_accepted": 0, "angle_from_the_leaving_atom": 89}], "imaginary_modes_counted_as_real_per_cm": ["38i"]}, {"point": "saddle 4", "what": "Between the two ends of its descents, H31 moves from O4 to O13.", "unstable_mode_per_cm": "444i", "that_mode_mostly_changes": ["O13–H31", "O4–H31"], "free_energy_at_25_C_kJ_per_mol": {"ωB97M-V": 39.4, "PBE0-D3(BJ)": 45.1, "r²SCAN-D4": 36.8, "LC-ωPBE-D3(BJ)": 42.2, "ωB97M-V in C-PCM": 36.5}, "energy_without_thermal_terms_by_ωB97M-V_kJ_per_mol": -24.8, "note": "By ωB97M-V, with the thermal terms, it lies under a neighbouring minimum, and so is no barrier from that side.", "centre": "Si3", "centre's_charge": 1.93, "centre's_neighbours": [{"atoms": "Si3–O8", "group": "OH₂, which leaves", "length_ang": 1.718, "bond_order": 0.58, "charge": -0.73, "hydrogen_bonds_accepted": 0}, {"atoms": "Si3–O2", "group": "O(Si)", "length_ang": 1.648, "bond_order": 0.69, "charge": -1.01, "hydrogen_bonds_accepted": 0, "angle_from_the_leaving_atom": 119}, {"atoms": "Si3–O4", "group": "OH(Si)", "length_ang": 1.807, "bond_order": 0.47, "charge": -0.91, "hydrogen_bonds_accepted": 0, "angle_from_the_leaving_atom": 87}, {"atoms": "Si3–O6", "group": "O(Si)", "length_ang": 1.644, "bond_order": 0.71, "charge": -1.01, "hydrogen_bonds_accepted": 0, "angle_from_the_leaving_atom": 118}, {"atoms": "Si3–F9", "group": "F", "length_ang": 1.702, "bond_order": 0.51, "charge": -0.62, "hydrogen_bonds_accepted": 0, "angle_from_the_leaving_atom": 88}], "other_changing_bonds": [{"atoms": "O4–H31", "length_ang": 1.197, "bond_order": 0.42}, {"atoms": "O13–H31", "length_ang": 1.216, "bond_order": 0.41}]}, {"point": "intermediate 4", "what": "an adduct", "molecules": "Si₄H₁₁O₄F + Cl⁻ + H₃O⁺ + 2 H₂O", "free_energy_at_25_C_kJ_per_mol": {"ωB97M-V": 32.2, "PBE0-D3(BJ)": 43.8, "r²SCAN-D4": 36.8, "LC-ωPBE-D3(BJ)": 42.0, "ωB97M-V in C-PCM": 38.8}, "energy_without_thermal_terms_by_ωB97M-V_kJ_per_mol": -51.4, "centre": "Si3", "centre's_charge": 1.93, "centre's_neighbours": [{"atoms": "Si3–O8", "group": "OH₂, which leaves", "length_ang": 2.044, "bond_order": 0.31, "charge": -0.68, "hydrogen_bonds_accepted": 0}, {"atoms": "Si3–O2", "group": "O(Si)", "length_ang": 1.63, "bond_order": 0.73, "charge": -1.01, "hydrogen_bonds_accepted": 0, "angle_from_the_leaving_atom": 86}, {"atoms": "Si3–O4", "group": "O(Si)", "length_ang": 1.629, "bond_order": 0.73, "charge": -1.01, "hydrogen_bonds_accepted": 0, "angle_from_the_leaving_atom": 84}, {"atoms": "Si3–O6", "group": "O(Si)", "length_ang": 1.665, "bond_order": 0.66, "charge": -0.99, "hydrogen_bonds_accepted": 1, "angle_from_the_leaving_atom": 85}, {"atoms": "Si3–F9", "group": "F", "length_ang": 1.679, "bond_order": 0.53, "charge": -0.61, "hydrogen_bonds_accepted": 0, "angle_from_the_leaving_atom": 179}]}, {"point": "saddle 5", "what": "Between the two ends of its descents, Si3–O8 breaks.", "unstable_mode_per_cm": "75i", "that_mode_mostly_changes": ["Si3–O8"], "free_energy_at_25_C_kJ_per_mol": {"ωB97M-V": 33.1, "PBE0-D3(BJ)": 45.5, "r²SCAN-D4": 38.7, "LC-ωPBE-D3(BJ)": 44.4, "ωB97M-V in C-PCM": 37.4}, "energy_without_thermal_terms_by_ωB97M-V_kJ_per_mol": -49.3, "centre": "Si3", "centre's_charge": 1.94, "centre's_neighbours": [{"atoms": "Si3–O8", "group": "OH₂, which leaves", "length_ang": 2.221, "bond_order": 0.23, "charge": -0.7, "hydrogen_bonds_accepted": 0}, {"atoms": "Si3–O2", "group": "O(Si)", "length_ang": 1.62, "bond_order": 0.75, "charge": -1.01, "hydrogen_bonds_accepted": 0, "angle_from_the_leaving_atom": 83}, {"atoms": "Si3–O4", "group": "O(Si)", "length_ang": 1.62, "bond_order": 0.74, "charge": -1.01, "hydrogen_bonds_accepted": 0, "angle_from_the_leaving_atom": 82}, {"atoms": "Si3–O6", "group": "O(Si)", "length_ang": 1.654, "bond_order": 0.68, "charge": -0.99, "hydrogen_bonds_accepted": 1, "angle_from_the_leaving_atom": 82}, {"atoms": "Si3–F9", "group": "F", "length_ang": 1.658, "bond_order": 0.55, "charge": -0.6, "hydrogen_bonds_accepted": 0, "angle_from_the_leaving_atom": 179}]}, {"point": "the products' complex", "molecules": "Si₄H₉O₃F + Cl⁻ + H₃O⁺ + 3 H₂O", "free_energy_at_25_C_kJ_per_mol": {"ωB97M-V": -2.0, "PBE0-D3(BJ)": 7.4, "r²SCAN-D4": 6.3, "LC-ωPBE-D3(BJ)": 4.9, "ωB97M-V in C-PCM": 1.3}, "energy_without_thermal_terms_by_ωB97M-V_kJ_per_mol": -77.7, "centre": "Si3", "centre's_charge": 1.99, "centre's_neighbours": [{"atoms": "Si3–O8", "group": "OH₂, which leaves", "length_ang": 3.711, "bond_order": 0, "charge": -0.72, "hydrogen_bonds_accepted": 1}, {"atoms": "Si3–O2", "group": "O(Si)", "length_ang": 1.601, "bond_order": 0.76, "charge": -1.01, "hydrogen_bonds_accepted": 0}, {"atoms": "Si3–O4", "group": "O(Si)", "length_ang": 1.601, "bond_order": 0.76, "charge": -1.01, "hydrogen_bonds_accepted": 0}, {"atoms": "Si3–O6", "group": "O(Si)", "length_ang": 1.622, "bond_order": 0.72, "charge": -1.01, "hydrogen_bonds_accepted": 1}, {"atoms": "Si3–F9", "group": "F", "length_ang": 1.61, "bond_order": 0.62, "charge": -0.58, "hydrogen_bonds_accepted": 0}]}], "barrier": {"at_25_C_kJ_per_mol": {"ωB97M-V": 63.4, "PBE0-D3(BJ)": 70.0, "r²SCAN-D4": 61.8, "LC-ωPBE-D3(BJ)": 69.2, "ωB97M-V in C-PCM": 71.2}, "range_over_the_methods_kJ_per_mol": 9.4, "that_range_as_percent_of_ωB97M-V's_barrier": 15, "by_ωB97M-V_it_runs": "from the separate reactants to saddle 1", "its_parts_by_ωB97M-V_kJ_per_mol": {"energy_in_a_vacuum": -57.4, "the_continuum": 37.0, "zero_point_energy": 19.2, "thermal_enthalpy": -4.4, "minus_T_times_entropy": 69.0}, "the_same_rise_by_the_structures'_B3LYP-D4_kJ_per_mol": 72.1}, "rates": [{"celsius": 25, "barrier_by_ωB97M-V_kJ_per_mol": 63.4, "log10_of_the_rate_per_second_with_1_mol_per_L_of_etchant_with_its_parts_together": {"ωB97M-V": 1.7, "PBE0-D3(BJ)": 0.5, "r²SCAN-D4": 2.0, "LC-ωPBE-D3(BJ)": 0.7, "ωB97M-V in C-PCM": 0.3}}, {"celsius": 80, "barrier_by_ωB97M-V_kJ_per_mol": 75.5, "log10_of_the_rate_per_second_with_1_mol_per_L_of_etchant_with_its_parts_together": {"ωB97M-V": 1.7, "PBE0-D3(BJ)": 0.7, "r²SCAN-D4": 1.9, "LC-ωPBE-D3(BJ)": 0.8, "ωB97M-V in C-PCM": 0.5}}], "another_path": {"mechanism": "associative: the centre takes a new group, and the bond breaks afterwards", "points": ["the reactants' complex", {"point": "saddle 6", "what": "Between the two ends of its descents, Si3–F9 forms, H27 moves from O13 to O8 and H30 moves from F9 to O11.", "unstable_mode_per_cm": "181i", "that_mode_mostly_changes": ["Si3–F9", "F9–H30"], "free_energy_at_25_C_kJ_per_mol": {"ωB97M-V": 65.9, "PBE0-D3(BJ)": 74.8, "r²SCAN-D4": 64.4, "LC-ωPBE-D3(BJ)": 71.0, "ωB97M-V in C-PCM": 73.4}, "energy_without_thermal_terms_by_ωB97M-V_kJ_per_mol": -9.6, "centre": "Si3", "centre's_charge": 1.91, "centre's_neighbours": [{"atoms": "Si3–O8", "group": "OH, which leaves", "length_ang": 1.73, "bond_order": 0.57, "charge": -0.84, "hydrogen_bonds_accepted": 1}, {"atoms": "Si3–O2", "group": "O(Si)", "length_ang": 1.625, "bond_order": 0.71, "charge": -1.01, "hydrogen_bonds_accepted": 0, "angle_from_the_leaving_atom": 96}, {"atoms": "Si3–O4", "group": "O(Si)", "length_ang": 1.636, "bond_order": 0.72, "charge": -1.01, "hydrogen_bonds_accepted": 0, "angle_from_the_leaving_atom": 97}, {"atoms": "Si3–O6", "group": "O(Si)", "length_ang": 1.634, "bond_order": 0.72, "charge": -1.01, "hydrogen_bonds_accepted": 0, "angle_from_the_leaving_atom": 97}, {"atoms": "Si3–F9", "group": "F", "length_ang": 2.09, "bond_order": 0.24, "charge": -0.58, "hydrogen_bonds_accepted": 1, "angle_from_the_leaving_atom": 178}], "other_changing_bonds": [{"atoms": "O8–H27", "length_ang": 1.434, "bond_order": 0.24}, {"atoms": "F9–H30", "length_ang": 1.297, "bond_order": 0.27}, {"atoms": "O11–H30", "length_ang": 1.088, "bond_order": 0.55}, {"atoms": "O13–H27", "length_ang": 1.062, "bond_order": 0.59}]}, "intermediate 4", "saddle 5", "the products' complex"], "barrier_at_25_C_kJ_per_mol": {"ωB97M-V": 65.9, "PBE0-D3(BJ)": 74.8, "r²SCAN-D4": 64.4, "LC-ωPBE-D3(BJ)": 71.0, "ωB97M-V in C-PCM": 73.4}}, "net_reaction": {"about": "That bond's reaction with the neutral reagent, between separate molecules in the continuum with no explicit water, each at 1 mol/L but for water, which is pure. Against eight measured equilibria, ωB97M-V's net reactions are 28 kJ/mol (109%) too favourable for the four in which HF replaces a borate's OH, and 6 (47%) off on average for the rest. Against the NBS tables (Wagman et al., J. Phys. Chem. Ref. Data 11, Suppl. 2, 1982), ωB97M-V in SMD hydrates a lone HF 14 kJ/mol (43%) too weakly, and a water 4 kJ/mol (16%) too strongly, which by itself makes the side with HF too high.", "smiles": "F + O[Si](O[SiH3])(O[SiH3])O[SiH3] >> F[Si](O[SiH3])(O[SiH3])O[SiH3] + O", "free_energy_at_25_C_kJ_per_mol": {"ωB97M-V": -32.2, "PBE0-D3(BJ)": -30.5, "r²SCAN-D4": -34.5, "LC-ωPBE-D3(BJ)": -30.3, "CCSD(T)": -33.7, "ωB97M-V in C-PCM": -30.3}, "energy_without_thermal_terms_by_ωB97M-V_kJ_per_mol": -39.8}, "other_saddles_or_held_points": {"about": "These are the structures' own B3LYP-D4 energies, with no thermal terms, above the reactants' complex. None is on the paths above.", "list": [{"between": ["the reactants' complex", "intermediate 2"], "is_a_saddle": true, "energy_kJ_per_mol": 63.0, "changing_bonds_ang": ["O–H 1.50", "Si–F 2.19", "F–H 1.26", "O–H 1.11", "O–H 1.03", "O–H 1.04", "O–H 1.52"]}, {"between": ["intermediate 4", "intermediate 1"], "is_a_saddle": true, "energy_kJ_per_mol": 77.3, "changing_bonds_ang": ["O–H 2.30"]}]}, "starts_in_the_search": 10076, "series": ["Si–OH, with OH or OSiH₃ on the centre, in which what changes is the number of OSiH₃ groups on the centre", "Si(OSiH₃)₃–OH with each etchant"], "structures_ang": {"the separate cluster": ["O -2.136 1.673 -0.412", "Si -0.853 0.694 -0.181", "O -0.679 -0.334 -1.424", "Si -0.400 -1.881 -1.924", "O -1.164 -0.119 1.180", "Si -0.639 -0.753 2.608", "O 0.509 1.562 -0.025", "Si 2.131 1.660 -0.311", "H -2.162 2.243 -1.194", "H -0.120 -2.741 -0.749", "H 0.766 -1.879 -2.837", "H -1.598 -2.378 -2.639", "H -0.802 -2.225 2.562", "H 0.788 -0.408 2.813", "H -1.459 -0.191 3.706", "H 2.403 2.894 -1.083", "H 2.575 0.473 -1.080", "H 2.839 1.712 0.989"], "the reactants' complex": ["Si 1.261 -1.792 2.551", "O 0.620 -0.831 1.346", "Si 1.043 -0.347 -0.159", "O 1.467 1.208 -0.161", "Si 1.386 2.721 0.495", "O 2.272 -1.258 -0.665", "Si 3.829 -1.429 -1.186", "O -0.254 -0.489 -1.145", "F -2.332 2.124 0.788", "Cl -2.684 -2.196 -0.449", "O -1.843 1.531 -1.663", "O -3.842 0.100 -2.221", "O -2.087 -0.047 1.726", "H 2.618 -1.307 2.893", "H 0.353 -1.671 3.710", "H 1.326 -3.194 2.080", "H 0.487 3.557 -0.332", "H 2.751 3.293 0.494", "H 0.870 2.633 1.881", "H 4.509 -0.112 -1.154", "H 3.810 -1.958 -2.569", "H 4.518 -2.381 -0.287", "H -2.040 1.874 -0.737", "H -2.411 -0.721 1.074", "H -0.966 -1.162 -0.954", "H -1.137 0.821 -1.530", "H -2.694 0.997 -1.958", "H -3.586 -0.717 -1.723", "H -3.892 -0.168 -3.154", "H -2.227 1.152 1.218", "H -1.125 -0.231 1.791"], "saddle 1": ["Si 2.741 -1.394 1.091", "O 1.628 -0.479 0.281", "Si 0.097 0.075 0.765", "O 0.144 -0.462 2.306", "Si -0.841 -0.617 3.622", "O -0.828 -0.730 -0.312", "Si -0.690 -1.890 -1.472", "O 0.409 1.687 0.450", "F -1.745 0.872 1.339", "Cl -1.924 1.367 -3.134", "O -3.258 1.157 -0.483", "O 2.481 0.374 -2.227", "O 0.736 2.192 -2.090", "H 2.163 -2.695 1.506", "H 3.855 -1.635 0.145", "H 3.259 -0.683 2.284", "H -0.078 -1.416 4.611", "H -2.087 -1.339 3.276", "H -1.160 0.703 4.212", "H -2.047 -2.175 -1.985", "H 0.186 -1.449 -2.580", "H -0.122 -3.126 -0.875", "H -0.293 2.280 0.762", "H -2.560 1.029 0.349", "H 0.613 2.109 -1.086", "H -3.758 1.983 -0.355", "H -2.763 1.236 -1.371", "H 2.242 -0.017 -1.353", "H 1.451 1.462 -2.298", "H 2.301 -0.323 -2.878", "H -0.151 1.902 -2.499"], "intermediate 1": ["Si 0.990 0.713 3.082", "O 0.583 0.734 1.487", "Si -0.719 0.217 0.602", "O 0.059 0.701 -0.907", "Si -0.518 1.741 -2.055", "O -1.983 1.251 0.301", "Si -3.362 1.709 1.074", "O -0.729 -1.384 0.012", "F -1.506 -0.377 2.032", "Cl 2.174 -2.298 -3.259", "O -0.617 -2.244 -2.289", "O 3.059 -1.381 1.025", "O 2.399 -0.192 -1.158", "H 2.327 1.344 3.197", "H 1.064 -0.670 3.611", "H 0.023 1.494 3.892", "H -1.798 1.270 -2.636", "H 0.508 1.759 -3.129", "H -0.680 3.120 -1.538", "H -3.065 2.256 2.421", "H -4.310 0.575 1.202", "H -3.986 2.769 0.247", "H -1.121 -2.041 0.607", "H 3.848 -1.936 0.916", "H 0.342 -2.249 -2.643", "H -0.648 -1.830 -1.290", "H 2.360 -0.896 -1.883", "H 2.357 -1.994 1.300", "H 2.664 -0.669 -0.290", "H -1.147 -1.682 -2.884", "H 1.432 0.190 -1.048"], "saddle 2": ["Si 0.936 0.188 3.012", "O 0.494 0.452 1.447", "Si -0.907 0.302 0.583", "O -0.035 0.870 -0.903", "Si -0.627 2.020 -1.969", "O -1.944 1.579 0.389", "Si -3.274 2.180 1.156", "O -1.222 -1.156 -0.213", "F -1.780 -0.260 1.959", "Cl 1.611 -1.521 -3.868", "O 2.558 -2.236 0.135", "O 0.469 -2.659 -1.379", "O 2.208 0.072 -1.318", "H 2.366 0.561 3.123", "H 0.781 -1.242 3.376", "H 0.143 1.024 3.945", "H -1.961 1.637 -2.476", "H 0.343 2.015 -3.091", "H -0.654 3.371 -1.371", "H -4.385 1.199 1.142", "H -3.683 3.394 0.410", "H -2.956 2.549 2.556", "H -1.757 -1.769 0.315", "H 0.782 -2.288 -2.276", "H 1.272 -2.607 -0.763", "H 2.428 -2.342 1.092", "H 2.139 -0.387 -2.203", "H -0.231 -2.015 -0.976", "H 2.428 -0.648 -0.675", "H 3.358 -2.746 -0.077", "H 1.102 0.462 -1.081"], "intermediate 2": ["Si 1.190 -0.138 3.244", "O 0.575 0.316 1.784", "Si -0.848 0.200 0.977", "O 0.058 0.789 -0.560", "Si -0.566 1.887 -1.685", "O -1.825 1.510 0.748", "Si -3.197 2.137 1.419", "O -1.184 -1.211 0.125", "F -1.723 -0.341 2.333", "Cl 2.779 -2.641 0.606", "O 0.495 -2.567 -1.252", "O 1.496 -1.220 -3.249", "O 2.429 0.068 -0.931", "H 2.653 0.078 3.198", "H 0.899 -1.561 3.536", "H 0.610 0.705 4.320", "H -1.902 1.438 -2.120", "H 0.389 1.822 -2.815", "H -0.597 3.256 -1.137", "H -2.957 2.527 2.828", "H -4.307 1.156 1.356", "H -3.549 3.336 0.624", "H -1.721 -1.850 0.620", "H 0.876 -0.680 -3.767", "H -0.201 -1.996 -0.759", "H 0.825 -2.054 -2.063", "H 2.354 -0.306 -1.834", "H 1.974 -1.763 -3.898", "H 2.623 -0.717 -0.361", "H 1.292 -2.655 -0.613", "H 1.058 0.476 -0.677"], "saddle 3": ["Si 2.081 0.494 2.760", "O 1.343 0.624 1.289", "Si -0.156 0.348 0.680", "O 0.496 0.811 -1.005", "Si -0.194 1.947 -2.056", "O -1.244 1.565 0.463", "Si -2.541 2.204 1.262", "O -0.482 -1.179 0.031", "F -0.810 -0.126 2.168", "Cl 2.258 -2.577 -3.260", "O -1.487 -3.103 1.455", "O -0.502 -2.021 -2.222", "O 2.753 -0.070 -1.588", "H 3.493 0.899 2.569", "H 2.029 -0.904 3.252", "H 1.439 1.392 3.750", "H -1.578 1.547 -2.375", "H 0.655 1.863 -3.265", "H -0.127 3.305 -1.485", "H -3.053 3.311 0.422", "H -2.128 2.730 2.584", "H -3.598 1.181 1.439", "H -0.889 -1.897 0.621", "H -0.937 -1.411 -2.841", "H 0.423 -2.191 -2.586", "H -2.136 -3.609 0.940", "H 3.226 -0.320 -0.778", "H -0.464 -1.538 -1.090", "H 2.654 -0.910 -2.115", "H -1.977 -2.789 2.232", "H 1.452 0.424 -1.249"], "intermediate 3": ["Si -3.095 1.847 0.313", "O -1.577 1.342 -0.105", "Si -0.355 0.456 0.546", "O 0.517 0.674 -1.071", "Si -0.149 1.355 -2.475", "O 0.928 1.143 1.297", "Si 1.396 1.442 2.854", "O -0.298 -1.223 0.240", "F -1.188 0.138 1.981", "Cl 3.404 -2.578 -2.074", "O 0.377 -2.498 -1.754", "O -1.235 -2.962 1.852", "O 2.960 0.257 -1.057", "H -3.039 2.699 1.524", "H -3.977 0.682 0.559", "H -3.609 2.632 -0.831", "H 0.917 1.184 -3.485", "H -0.436 2.789 -2.278", "H -1.353 0.597 -2.863", "H 0.438 2.356 3.519", "H 2.729 2.083 2.785", "H 1.492 0.177 3.621", "H -0.698 -1.899 0.904", "H -2.027 -2.655 2.324", "H -1.521 -3.758 1.373", "H 1.366 -2.519 -1.892", "H 3.153 -0.676 -1.357", "H 0.020 -1.718 -0.660", "H 3.293 0.318 -0.147", "H -0.003 -2.167 -2.583", "H 1.569 0.482 -1.060"], "saddle 4": ["Si -3.072 1.919 0.287", "O -1.570 1.411 -0.176", "Si -0.335 0.524 0.458", "O 0.519 0.652 -1.129", "Si -0.180 1.087 -2.595", "O 0.956 1.215 1.207", "Si 1.380 1.562 2.765", "O -0.328 -1.179 0.227", "F -1.160 0.252 1.921", "Cl 3.526 -2.478 -1.698", "O 0.460 -2.403 -1.790", "O -1.329 -2.845 1.887", "O 2.915 0.380 -1.084", "H -2.982 2.787 1.484", "H -3.950 0.761 0.576", "H -3.628 2.692 -0.847", "H 0.858 0.784 -3.607", "H -0.495 2.531 -2.628", "H -1.387 0.274 -2.848", "H 0.412 2.502 3.378", "H 2.717 2.198 2.711", "H 1.456 0.325 3.579", "H -0.746 -1.825 0.906", "H -2.133 -2.504 2.312", "H -1.609 -3.659 1.436", "H 0.128 -3.315 -1.770", "H 3.157 -0.586 -1.259", "H 0.022 -1.685 -0.635", "H 3.240 0.593 -0.193", "H 1.453 -2.480 -1.780", "H 1.706 0.508 -1.095"], "intermediate 4": ["Si 0.432 -3.629 1.147", "O 0.915 -2.622 -0.068", "Si 0.651 -1.128 -0.664", "O -0.751 -0.772 -1.414", "Si -1.287 -0.506 -2.954", "O 1.626 0.106 -0.116", "Si 3.255 0.368 -0.401", "O -0.431 -0.778 1.034", "F 1.550 -1.373 -2.060", "Cl -3.183 0.573 1.158", "O 0.352 2.358 0.586", "O -0.861 1.927 2.785", "O -1.700 2.394 -0.898", "H 1.095 -4.931 0.902", "H 0.856 -3.105 2.466", "H -1.038 -3.814 1.127", "H -0.523 0.595 -3.585", "H -1.137 -1.738 -3.765", "H -2.718 -0.145 -2.866", "H 3.992 -0.907 -0.259", "H 3.459 0.939 -1.750", "H 3.691 1.336 0.628", "H -1.332 -0.354 0.972", "H -0.452 2.427 -0.071", "H -2.301 1.840 -0.338", "H -1.705 1.555 2.430", "H 0.834 1.513 0.359", "H -0.077 2.221 1.518", "H -1.112 2.730 3.270", "H -2.124 3.265 -0.949", "H 0.028 -0.345 1.773"], "saddle 5": ["Si 0.464 -3.597 1.118", "O 0.930 -2.632 -0.141", "Si 0.722 -1.155 -0.773", "O -0.700 -0.757 -1.439", "Si -1.364 -0.467 -2.924", "O 1.653 0.072 -0.171", "Si 3.305 0.330 -0.276", "O -0.425 -0.806 1.096", "F 1.600 -1.399 -2.158", "Cl -3.209 0.592 1.176", "O 0.333 2.326 0.499", "O -0.842 1.948 2.726", "O -1.761 2.381 -0.914", "H 1.095 -4.915 0.873", "H 0.951 -3.058 2.408", "H -1.007 -3.760 1.148", "H -0.677 0.670 -3.579", "H -1.236 -1.675 -3.773", "H -2.794 -0.153 -2.719", "H 4.008 -0.958 -0.090", "H 3.641 0.917 -1.592", "H 3.641 1.276 0.808", "H -1.318 -0.384 1.027", "H -0.490 2.395 -0.138", "H -2.352 1.838 -0.333", "H -1.694 1.575 2.391", "H 0.810 1.481 0.271", "H -0.074 2.205 1.442", "H -1.079 2.765 3.194", "H -2.171 3.261 -0.950", "H 0.041 -0.316 1.792"], "the products' complex": ["Si 0.137 2.217 -3.140", "O 1.312 1.774 -2.066", "Si 2.034 0.818 -1.004", "O 2.091 -0.728 -1.417", "Si 1.540 -2.093 -2.166", "O 1.464 1.008 0.502", "Si 0.350 1.904 1.363", "O 1.725 -1.529 1.855", "F 3.568 1.304 -0.941", "Cl -1.340 -0.256 -1.058", "O -2.372 -1.222 2.908", "O -0.700 -2.079 1.206", "O -3.422 0.558 1.159", "H -0.269 1.061 -3.966", "H -1.020 2.790 -2.421", "H 0.739 3.257 -4.009", "H 0.721 -1.739 -3.345", "H 2.739 -2.847 -2.606", "H 0.769 -2.915 -1.212", "H -0.478 0.975 2.154", "H -0.471 2.717 0.443", "H 1.112 2.791 2.273", "H 1.835 -0.626 1.498", "H -1.363 -1.774 1.947", "H -3.045 -1.879 3.144", "H -2.839 -0.543 2.349", "H 1.871 -1.448 2.811", "H 0.260 -1.879 1.509", "H -0.889 -1.489 0.401", "H -3.266 1.480 1.415", "H -2.795 0.393 0.414"], "saddle 6": ["Si 1.590 -0.909 -2.019", "O 0.530 -0.706 -0.787", "Si 0.259 -0.684 0.815", "O -0.425 0.653 1.465", "Si -1.914 1.339 1.635", "O 0.121 -2.086 1.641", "Si -1.003 -3.272 1.883", "O 1.893 -0.326 1.257", "F -1.698 -1.107 0.218", "Cl -0.759 1.928 -2.884", "O -2.281 -0.427 -1.993", "O 0.780 3.109 -0.470", "O 2.756 1.876 0.458", "H 0.831 -1.226 -3.248", "H 2.399 0.315 -2.225", "H 2.503 -2.039 -1.708", "H -2.822 0.471 2.420", "H -2.527 1.659 0.326", "H -1.701 2.603 2.382", "H -1.353 -3.954 0.616", "H -2.222 -2.743 2.536", "H -0.364 -4.256 2.791", "H -1.722 0.385 -2.279", "H 1.944 2.392 0.028", "H 2.107 -0.430 2.196", "H -2.080 -1.147 -2.618", "H 2.415 0.933 0.810", "H 0.308 2.683 -1.234", "H 1.017 3.999 -0.776", "H -1.992 -0.748 -0.994", "H 3.413 1.714 -0.242"]}, "run_times": ["search by a learned potential (OrbMol-v2) plus a model of solvation (31 atoms): 2,142 s on 32 vCPUs (AMD EPYC).", "convergence of saddles, with the descents to their ends, by B3LYP-D4 in C-PCM water, in PySCF, 8 runs (31 atoms): 444 to 2,684 s each on 16 vCPUs (AMD EPYC).", "relaxation of the lowest candidates by B3LYP-D4 in C-PCM water, in PySCF, 8 runs (31 atoms): 52 to 804 s each on 16 vCPUs (AMD EPYC, Intel Xeon).", "vibrations by B3LYP-D4 in C-PCM water, in PySCF, 12 runs (31 atoms): 763 to 1,453 s each on 32 vCPUs (AMD EPYC, Intel Xeon).", "def2-TZVPD single points in PySCF, in four functionals in SMD water, and in ωB97M-V also in C-PCM and a vacuum, 13 runs (31 atoms): 573 to 1,175 s each on 8 vCPUs (AMD EPYC, Intel Xeon).", "search by a learned potential (OrbMol-v2) plus a model of solvation, 3 runs (13 to 18 atoms): 192 to 255 s each on 16 vCPUs (AMD EPYC, Intel Xeon).", "relaxation of the lowest candidates by B3LYP-D4 in C-PCM water, in PySCF, 2 runs (17 to 18 atoms): 213 to 395 s each on 8 vCPUs (AMD EPYC).", "vibrations by B3LYP-D4 in C-PCM water, in PySCF, 2 runs (17 to 18 atoms): 227 to 315 s each on 16 vCPUs (AMD EPYC).", "relaxation of the lowest candidates by B3LYP-D4 in C-PCM water, in PySCF, 3 runs (2 to 13 atoms): 12 to 258 s each on 4 vCPUs (AMD EPYC).", "vibrations by B3LYP-D4 in C-PCM water, in PySCF, 3 runs (2 to 13 atoms): 7 to 166 s each on 4 vCPUs (AMD EPYC).", "search by a learned potential (OrbMol-v2) plus a model of solvation, 2 runs (2 to 3 atoms): 10 to 11 s each on 4 vCPUs (AMD EPYC).", "def2-TZVPD single points in PySCF, in four functionals in SMD water, and in ωB97M-V also in C-PCM and a vacuum, 5 runs (2 to 18 atoms): 11 to 286 s each on 4 vCPUs (AMD EPYC)."]}